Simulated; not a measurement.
{"formula": "CaInF5", "space_group": "C2/c", "property": "point defect", "of": {"defect": "La on Ca's site"}, "method": {"name": "HSE06 supercell at one k-point, with the atoms held where r²SCAN left them after a search in PBEsol, and corrected for its size", "program": "VASP 6.6.1, with our DFT code for the band gap and the permittivities, and pydefect 0.10.1 for the correction"}, "notes": ["Charges from +1 to −1 were calculated, in a supercell of 70 atoms whose images lie 10.4 Å apart. There, at one mean-value k-point, away from Γ, VASP relaxed twelve defect structures with PBEsol, and then, with r²SCAN, the best at each charge that the defect held. A relaxation stops, often at its first step in the second functional, once it is predicted to gain under 4 meV more in the first or 8 meV in the second, and that gain is counted. One that runs out of steps may have up to 50 meV left. The size correction (after Kumagai and Oba) uses a static permittivity of 4.7 to 9.2 by axis.", "Where La has a partly filled d or f shell, its levels are less sure, since its structures and spins come from semilocal functionals, and a hybrid too can misplace such a shell.", "This La has its usual valence at a charge of +1, so at −1 the last electrons may be trapped on the host's atoms beside it. Only the nearest neighbours are listed, so longer bonds may be left out.", "The remaining notes are on the crystal's structure and ground state.", "The gap of a halide in r²SCAN is typically 25 to 35% too narrow, by our tests."], "caution": "Some of these results are doubtful; see the notes after them.", "values": {"host_band_gap_eV": 7.37, "stable_charges": null, "transition_levels": [{"charges": "+1/-1", "above_valence_band_eV": null, "below_conduction_band_eV": null}]}, "structure": {"cell": {"a": 9.325, "b": 6.735, "c": 7.945, "beta": 115.2}, "sites": [["Ca", "4e", 0, 0.4613, 0.25], ["In", "4a", 0, 0, 0], ["F", "4e", 0, 0.1044, 0.25], ["F", "8f", 0.0122, 0.3052, 0.9661], ["F", "8f", 0.2397, 0.025, 0.6255]], "relaxed_in": "r²SCAN", "starting_structure": "a calculated one, made by putting other elements into a structure from the Materials Project or the Crystallography Open Database and relaxing it with the learned potential PET-OMat"}, "ground_state": {"method": "r²SCAN", "program": "our DFT code", "energy_above_hull_meV_per_atom": 32, "magnetic_order": "none"}, "notes_on_the_results": {"notes": ["VASP then ran HSE06 on three of the defect's structures and on the perfect cell, with the atoms held. Those are the states that were stable in r²SCAN or might become so, with any other spin that lay lowest in PBEsol but that neither of the two could hold, and the hybrid hasn't tested any other charge. The valence-band top is the perfect cell's highest level, moved by r²SCAN's step from its k-point to the true top, and the gap of 7.4 eV is HSE06's by our DFT code.", "As the Fermi level rises through the gap, the defect's charge seems to go from +1 to −1. (+1/−1) isn't settled: at a charge of 0, the study in r²SCAN, with self-interaction taken out, traps its electron, and the hybrid binds it less than that study does, and by under 0.6 eV if at all, on a structure from that study. Whatever that state's energy, the charges +1 and −1 cross 6.28 eV above the valence-band top and 1.09 eV below the conduction-band bottom, so the donor level is at least that deep. The charge of −1 may not be stable at all, since the state at a charge of 0 may lie lower.", "Counting from the valence-band top, the study from r²SCAN's energies, in the same gap, has (+1/0) at 5.65 eV; (0/−1) unsettled at 6.62 eV. That study's energy at a charge of 0 isn't plain r²SCAN's, whose self-interaction tends to spread a carrier. The trapped electron's energy is taken from its orbital, as calculated in the same structure without that carrier.", "At a charge of +1, it has 7 F at 2.28 to 2.49 Å, where Ca had 7 F at 2.20 to 2.53 Å. At a charge of −1, it has 7 F at 2.31 to 2.50 Å, where Ca had 7 F at 2.20 to 2.53 Å, and one F atom has moved 2.0 Å off its site.", "With self-interaction taken out, the study in r²SCAN traps an electron 1.72 eV from the conduction-band bottom, at a charge of 0. Methods can differ by half an eV or more on such a carrier, even on one structure.", "These further numbers aren't settled. A state at a charge of 0 isn't counted, since a carrier is bound less than in r²SCAN with its self-interaction taken out. If it is counted, then by HSE06's own states, at +1, 0 and −1, the metastable (+1/0) lies 0.43 eV below the conduction-band bottom.", "HSE06 often makes so wide a gap too narrow, by a few tenths of an eV or, in the widest, by over 2 eV, so levels may lie further from one edge or both than is given, and one just inside the true gap may be missed.", "Another form of this crystal is 1 meV per atom lower, so this one may be unstable to a distortion that this supercell can't hold."], "on_the_method": {"known_error": "Twenty donors' levels were 0.13 eV from measured ones on average, but the eight deeper than 0.1 eV were 0.3 off and the worst 1.2."}}, "run_times": {"this_property": ["Our DFT code, r²SCAN single point (14 atoms, 48 k-points): 11 s on 4 vCPUs (Intel Xeon).", "Our DFT code, HSE06 single point with band energies (14 atoms, 30 k-points, bands at 2 k-points): 34 s on 16 vCPUs (AMD EPYC).", "Our DFT code, r²SCAN single point with band energies (14 atoms, 98 k-points, bands at 4 k-points): 17 s on 4 vCPUs (Intel Xeon).", "Our DFT code, r²SCAN DFPT Γ-point phonons, permittivity and Born charges with their ground state (14 atoms, 48 k-points, further k-points of its own for the field's response): 26 s on 16 vCPUs (AMD EPYC).", "pydefect, finite-size charge corrections, 21 runs: 2 to 3 s each on 4 vCPUs (Intel Xeon), summing to 45 s.", "Its runs, timed or not, include those on the perfect crystal, and the semilocal search for the defect's structures."]}}